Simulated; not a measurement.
{"formula": "Na3BO3", "space_group": "P2_1/c", "property": "orbital make-up of the electronic states", "method": {"name": "r²SCAN, with Löwdin's projections of the states", "program": "our DFT code", "known_error": "In our tests on 61 crystals, our DFT code and VASP agreed within 0.05 eV on a centre and 1 point on a share nine times in ten, but another choice of orbitals often changes a share by 10 to 60% of itself, and typically moves a centre by 0.1 eV, or by 0.3 for an early metal's d and 0.7 for a metal's p."}, "notes": ["Our DFT code projects the states on free atoms' orbitals, made orthogonal by Löwdin's method, and our own script averages over energy, so counts and shares are approximate.", "A shell's centre is the mean energy of the middle 80% of its filled states, over all its element's atoms, and its marks are the means around their 10% and 90% points. Its count includes its share of the bonds, so a formally empty shell has one too.", "What a shell has below the lowest energy that is counted, as in the 2s bands of N, O and F, is left out, so its count can be short.", "Energies are from the valence-band top, and states are counted down to −12 eV. A shell may have gaps between its marks, so its centre is a mean and needn't be a level. Weight in a distant band can pull a mark far out, and the centre too.", "The shares of the highest filled and the lowest empty state are means over any states that are degenerate with them. Those within 0.3 eV can differ, since a flatter band nearby can outweigh that state.", "The remaining notes are on the crystal's structure and ground state.", "The gap in r²SCAN is typically 20 to 30% too narrow, by our tests."], "caution": "Some of these results are doubtful; see the notes after them.", "values": {"filled_shells": {"B 2p": {"electrons_per_atom": 1.1, "centre_eV": -3.96, "lower_mark_eV": -4.3, "upper_mark_eV": -3.4}, "O 2p": {"electrons_per_atom": 5.1, "centre_eV": -2.26, "lower_mark_eV": -4.8, "upper_mark_eV": -0.4}}, "shares_within_0.3_eV_of_the_valence_band_top_percent": {"O 2p": 98, "the rest": 2}, "shares_within_0.3_eV_of_the_conduction_band_bottom_percent": {"O 2p": 2, "the rest": 97}, "shares_of_the_highest_filled_state_percent": {"O 2p": 99, "the rest": 1}, "shares_of_the_lowest_empty_state_percent": {"the rest": 100}}, "structure": {"cell": {"a": 5.661, "b": 7.408, "c": 9.535, "beta": 123.45}, "sites": [["Na", "4e", 0.0471, 0.1503, 0.4292], ["Na", "4e", 0.2073, 0.5266, 0.4543], ["Na", "4e", 0.4019, 0.2197, 0.2763], ["B", "4e", 0.2795, 0.6608, 0.8461], ["O", "4e", 0.0589, 0.6484, 0.8702], ["O", "4e", 0.2521, 0.5828, 0.7058], ["O", "4e", 0.4853, 0.2331, 0.0473]], "relaxed_in": "r²SCAN", "starting_structure": "a measured one from the Crystallography Open Database"}, "ground_state": {"method": "r²SCAN", "program": "our DFT code", "energy_above_hull_meV_per_atom": 0, "magnetic_order": "none"}, "notes_on_the_results": {"notes": ["The rest of the states lies in shells that aren't named, such as most elements' outer s, or in no orbital, as between the atoms. At the conduction-band bottom it is so large that the named shells are a poor description. Most metals' empty p shells aren't projected on, so their neighbours' counts and shares take in part of that weight."]}, "run_times": {"this_property": ["Our DFT code, r²SCAN single point with density of states (28 atoms, 80 k-points, 560-point k-mesh for the density of states): 55 s on 16 vCPUs (AMD EPYC)."]}}